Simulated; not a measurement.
{"formula": "Gd2Si2O7", "space_group": "C2/m", "property": "orbital make-up of the electronic states", "method": {"name": "r²SCAN, with Löwdin's projections of the states", "program": "our DFT code", "known_error": "In our tests on 61 crystals, our DFT code and VASP agreed within 0.05 eV on a centre and 1 point on a share nine times in ten, but another choice of orbitals often changes a share by 10 to 60% of itself, and typically moves a centre by 0.1 eV, or by 0.3 for an early metal's d and 0.7 for a metal's p."}, "notes": ["Our DFT code projects the states on free atoms' orbitals, made orthogonal by Löwdin's method, and our own script averages over energy, so counts and shares are approximate.", "A shell's centre is the mean energy of the middle 80% of its filled states, over all its element's atoms, and its marks are the means around their 10% and 90% points. Its count includes its share of the bonds, so a formally empty shell has one too.", "What a shell has below the lowest energy that is counted, as in the 2s bands of N, O and F, is left out, so its count can be short.", "r²SCAN puts Gd's filled 4f states about 3 eV too high, and its empty ones too low.", "Energies are from the valence-band top, and states are counted down to −12 eV. A shell may have gaps between its marks, so its centre is a mean and needn't be a level. Weight in a distant band can pull a mark far out, and the centre too.", "The shares of the highest filled and the lowest empty state are means over any states that are degenerate with them. Those within 0.3 eV can differ, since a flatter band nearby can outweigh that state.", "The rest of the states lies in shells that aren't named, such as most elements' outer s, or in no orbital, as between the atoms. Most metals' empty p shells aren't projected on, so their neighbours' counts and shares take in part of that weight.", "The d shell of Gd is wide enough to take in part of the neighbours' states, so its weight in the filled states can be too high.", "These states are calculated without spin–orbit coupling, which would split Gd 4f.", "The remaining notes are on the crystal's structure and ground state.", "The gap in r²SCAN is typically 20 to 30% too narrow, by our tests.", "r²SCAN can choose the wrong magnetic order, or give one to a crystal that really has none."], "caution": "The crystal's structure or ground state is in some doubt; see the notes after the results.", "values": {"filled_shells": {"Gd 5d": {"electrons_per_atom": 1.1, "centre_eV": -2.67, "lower_mark_eV": -4.7, "upper_mark_eV": -0.8}, "Gd 4f": {"electrons_per_atom": 7.1, "centre_eV": -1.97, "lower_mark_eV": -2.4, "upper_mark_eV": -1.3}, "Si 3p": {"electrons_per_atom": 0.9, "centre_eV": -3.85, "lower_mark_eV": -5.9, "upper_mark_eV": -2.0}, "O 2p": {"electrons_per_atom": 5.1, "centre_eV": -2.17, "lower_mark_eV": -4.9, "upper_mark_eV": -0.4}}, "shares_within_0.3_eV_of_the_valence_band_top_percent": {"O 2p": 92, "Gd 4f": 4, "Gd 5d": 2, "the rest": 2}, "shares_within_0.3_eV_of_the_conduction_band_bottom_percent": {"Gd 4f": 96, "Gd 5d": 2, "O 2p": 1, "the rest": 1}, "shares_of_the_highest_filled_state_percent": {"O 2p": 94, "Gd 4f": 4, "the rest": 1}, "shares_of_the_lowest_empty_state_percent": {"Gd 4f": 52, "Gd 5d": 10, "Si 3p": 2, "O 2p": 1, "the rest": 34}}, "structure": {"cell": {"a": 6.979, "b": 9.116, "c": 4.748, "beta": 101.49}, "sites": [["Gd", "4g", 0, 0.3054, 0], ["Si", "4i", 0.2164, 0, 0.4146], ["O", "2c", 0, 0, 0.5], ["O", "4i", 0.3763, 0, 0.7136], ["O", "8j", 0.2358, 0.1469, 0.2257]], "relaxed_in": "r²SCAN", "starting_structure": "a calculated one from the Alexandria database"}, "ground_state": {"method": "r²SCAN", "program": "our DFT code", "energy_above_hull_meV_per_atom": 9, "magnetic_order": "antiferromagnetic"}, "notes_on_the_results": {"notes": ["The remaining notes are on the crystal's structure and ground state.", "The crystal lies 9 meV per atom above another structure of this formula, a measured one (COD 8103805) in space group P-1."]}, "run_times": {"this_property": ["Our DFT code, r²SCAN single point with density of states (11 atoms, 150 k-points, 1,200-point k-mesh for the density of states, spin-polarised): 50 s on 16 vCPUs (AMD EPYC)."]}}